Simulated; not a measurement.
{"formula": "Ca2PdAg", "space_group": "Fm-3m", "property": "plasma frequency and Fermi velocity", "method": {"name": "r²SCAN", "program": "The DFT code and BoltzTraP2 26.3.1", "known_error": "In our tests on 28 metals, its plasma frequencies missed the measured ones by 13% in the median and were mostly too high, most of all in the magnets Fe and FeSn, at 1.7 and 2.6 times the measured."}, "notes": ["BoltzTraP2 interpolated the bands from 195 irreducible k-points. The sums over the Fermi surface are at 300 K, without spin–orbit coupling. The plasma frequency is Drude's, unscreened. All electrons are taken to have one mean free path λ, which isn't calculated. Correlations that make electrons heavier are left out."], "caution": "The crystal's structure or ground state is in some doubt; see the notes after the results.", "values": {"plasma_frequency_eV": 5.58, "rms_fermi_velocity_1e5_m_per_s": 7.62, "resistivity_times_mean_free_path_1e-16_ohm_m2": 13.7}, "structure": {"cell": {"a": 7.189}, "sites": [["Ca", "8c", 0.25, 0.25, 0.25], ["Pd", "4a", 0, 0, 0], ["Ag", "4b", 0.5, 0.5, 0.5]], "relaxed_in": "r²SCAN", "starting_structure": "a calculated one from the Alexandria database"}, "ground_state": {"method": "r²SCAN", "program": "dft", "energy_above_hull_meV_per_atom": 32, "magnetic_order": "none"}, "notes_on_the_results": {"notes": ["On their own k-mesh, these sums have 0.48 states per eV and atom at the Fermi level.", "The remaining notes are on the crystal's structure and ground state.", "The crystal lies 32 meV per atom above another structure of this formula, one from Alexandria in space group P2_1/m."]}, "run_times": {"this_property": ["r²SCAN single point with band energies, 5 runs (4 atoms, 8×8×8 k-mesh): from 11 s (bands at 195 k-points) to 19 s (bands at 320 k-points) on 4 vCPUs (Intel Xeon), summing to 72 s.", "BoltzTraP2, band interpolation and Boltzmann transport, 3 runs (4 atoms, 3 bands): from 9 s (195 irreducible k-points) to 11 s (84 irreducible k-points) on 4 vCPUs (Intel Xeon), summing to 31 s.", "Together these used 6.9 vCPU-minutes."]}}